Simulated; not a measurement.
{"formula": "CuGaSe2", "space_group": "I-42d", "property": "core-level binding energy in X-ray photoemission", "of": {"line": "Se 3d5/2"}, "method": {"name": "HSE06 without the valence electrons' spin–orbit coupling, with a core electron taken out of one atom in a supercell of 64 atoms, and the valence electrons relaxed (ΔSCF)", "program": "dft", "known_error": "In our tests without moments, this calculation in HSE06 put 15 measured lines of elements past Ti too low by 0.4 to 2.8 eV, so only differences between one element's crystals should be set against measurements."}, "notes": ["The hole leaves the supercell charged. The DFT code adds 0.19 eV for its periodic images, with the electrons' permittivity of 9.5 to 9.6 that it gives in r²SCAN.", "Counted from the valence band's top, an energy tells as much of that top as of the atom's charge, and a spectrum that is counted from the Fermi level would lie higher.", "The energies are the calculation's own, with no measured line to set their scale. In the supercell, the DFT code's search for a lower state of the electrons was off. Satellites, vibrations and surfaces are left out.", "The remaining notes are on the crystal's structure and ground state.", "r²SCAN puts Cu's and Ag's filled d levels too high, so such a compound's gap is typically 0.6 to 1.1 eV too narrow, and can close."], "structure": {"cell": {"a": 5.608, "c": 11.099}, "sites": [["Cu", "4a", 0, 0, 0], ["Ga", "4b", 0, 0, 0.5], ["Se", "8d", 0.2464, 0.25, 0.125]], "relaxed_in": "r²SCAN", "starting_structure": "a measured one from the Crystallography Open Database"}, "values": {"binding_energy_from_the_valence_band_top_eV": 53.45, "counted_from": "the valence band's top"}, "ground_state": {"method": "r²SCAN", "program": "dft", "energy_above_hull_meV_per_atom": 0, "magnetic_order": "none"}, "notes_on_the_results": {"notes": ["The same calculation in plain r²SCAN gives 54.99 eV. Part of that difference is the core's own, and alike in all of the element's crystals."]}, "run_times": {"this_property": ["HSE06 single point (8 atoms, 72 k-points): 24 s on 16 vCPUs (AMD EPYC).", "r²SCAN DFPT permittivity and Born charges with their ground state (8 atoms, 200 k-points, further k-points of its own for the field's response): 32 s on 16 vCPUs (AMD EPYC).", "pydefect, image-charge correction: 2 s on 4 vCPUs (AMD EPYC).", "HSE06 ΔSCF core-level binding energy from a ground state and a spin-polarised core-hole run (64 atoms, 9 k-points): 1.8 h on 32 vCPUs (Intel Xeon).", "r²SCAN single point (8 atoms, 72 k-points): 7 s on 4 vCPUs (AMD EPYC).", "r²SCAN ΔSCF core-level binding energy from a ground state and a spin-polarised core-hole run (64 atoms, 9 k-points): 5.2 min on 16 vCPUs (AMD EPYC).", "Together these used 61 vCPU-hours."]}}